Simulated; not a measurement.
{"what": "The least recoil energy that knocks Zn(OH₂) off a surface, as in sputtering and in the ion step of plasma atomic layer etching", "surface": "a rearranged form of amorphous InGaZnO₄ with OH, then modified (added HCl: 1 in the cell, or 0.9 per nm²)", "kick": "It's given to the group Zn(OH₂), led by its Zn, along the outward normal. All its atoms get the same velocity, whereas a real collision usually hits one. Of a recoil of the Zn alone, only 78% would be the motion of the group as a whole, so its threshold could be quite different.", "series": "Other records change the material, its ending, the modifier, its coverage, the kicked atoms or the angle.", "method": "Born–Oppenheimer molecular dynamics in plane-wave PAW DFT, with r²SCAN in VASP, a cutoff of 400 eV and no dipole correction. It has Γ alone, Gaussian smearing of 0.08 eV, whose free energy it follows, and the PAW files Cl, Ga_d, H, In_d, O and Zn.", "search": "The kicked atoms are given one common velocity, and the rest start still, at 0 K. Velocity Verlet moves them on VASP's forces, with no thermostat and a time step that keeps each move under about 0.1 Å. As bonds stretch, the electrons are solved again from spin-polarised starts, and a lower state is taken. A trial near the threshold then goes back to about where that state became the lower. The energy that it still gains is added to the outward motion of the kicked atoms and their ligands. A trial ends once the leading atom has turned back, or has come clear, with whatever it carries, by 2.5 Å more than the covalent radii's sum and at least 4 Å, or by 0.8 Å less once it's over the whole slab and pulled by under 0.2 eV/Å. One that does neither in 1.6 ps or 700 steps, or that nears the slab's next image, counts as not leaving. One that is clear counts as leaving if it has energy to spare. That is its kinetic energy along the normal, less the binding that remains and the numerical drift of the total energy, of which a hot molecule, or one with atoms that weren't kicked, is charged only its rise's share. The binding comes from the slab and the fragment calculated apart, each neutral and as it stands. Kicks are tried until one that takes it off and one that doesn't lie within 6%. That assumes that a stronger kick never does less, which can fail where the atom runs into others or can take them with it. Where that seemed likely, a weaker kick was tried too.", "limits": "This is one site and one direction, and counts only the first flight. What leaves is taken to be neutral, and the electrons stay in their lowest state that was found. Their total spin is free to change, which a real flight may be too quick for, and would then cost more. There are no vibrations, which would spread the threshold, and no spin–orbit coupling, which would lower it for a heavy open-shell atom. It isn't the ion energy at which sputtering begins, since an ion passes on only part of its energy, and that has to be turned outwards.", "check_against_measurements": "Three thresholds in r²SCAN were checked against electron-beam damage. A threshold's largest part is the energy to free an atom, which was checked by 24 elements' cohesive energies, without zero-point or spin–orbit terms. In r²SCAN those are a mean of 0.36 eV (6%) off, and the differences between elements 0.51 eV (25%), of which 94% have the right sign. The three thresholds meet the marks that were set beforehand, and those differences miss theirs, of 20%. Neither check has a surface of this sort, so it's unchecked.", "slab": "Ga₁₂In₁₂Zn₁₂ClH₁₅O₅₅, over 116 Å². The slab was cut from a glass that the learned potential PET-MAD-S 1.6 quenched from the melt, and that r²SCAN+rVV10 relaxed to zero stress. Its lower part is held, and carries three split water molecules. That potential placed the water, and annealed the slab, and r²SCAN+rVV10 then chose among several forms. This is one patch of 1.2 nm² of one glass, whose sites differ from each other and from other patches'. All that, and any count in its name, describes the surface as it was first made. A further search with nothing added, on learned potentials and then in DFT, found a rearranged form, which is the start here. Its energy against the first, in eV a cell, is -0.44 in r²SCAN+rVV10, -0.20 in RPBE and -0.43 in rev-vdW-DF2. Back bonds broken: 3 Ga–O, 2 In–O and 1 Zn–O. New ones: 2 In–O, 1 Ga–O and 1 Zn–O. A real surface needn't have this form. The modified layer is the lowest, in r²SCAN+rVV10 in our DFT code, of those that learned potentials proposed after 3,932 trial structures. A plasma leaves a layer that is less ordered, and often thicker. Its lattice is r²SCAN+rVV10's, from our DFT code. Its free atoms were relaxed in r²SCAN in VASP, to a largest force of 0.03 eV/Å.", "the_kicked_atoms": {"about": "In r²SCAN, before the kick. Bonds are judged by distance, up to 1.25 times the covalent radii's sum, but none is counted between a compound's cations, and only one for an H on a non-metal. Bader's charges scatter by about 0.1 e between like atoms.", "kicked_mass_Da": 83.4, "depth_of_the_Zn_under_the_highest_atom_Å": 3.24, "bonds_to_the_rest_Å": {"Zn–O": [1.93, 1.99, 2.0]}, "bonds_within_the_group_Å": {"Zn–O": [2.05], "O–H": [0.97, 1.0]}, "in_the_way": "Going straight, a kicked Zn would pass 1.55 Å from O 95. They're 1.93 Å apart at rest, and their covalent radii sum to 1.88. That atom is carried off too.", "Bader_charges_e": {"the_kicked_Zn": 1.35, "the_whole_group": 1.37, "mean_of_the_atoms_that_hold_it": {"O": -1.29}}, "the_slab's_gap_on_these_k_points_eV": 2.09}, "frozen_removal_energy": {"about": "The energy to take the kicked atoms far away with every atom frozen, theirs and the slab's, as single points on the r²SCAN structure. The slab and the free atoms are each neutral, and each the lowest that a few starting spins led to. The other methods start from r²SCAN's electronic states, and only rVV10 has long-range dispersion. Nothing relaxes, so it's more than a desorption energy.", "eV": {"r²SCAN": 9.57, "r²SCAN+rVV10": 9.94, "PBEsol": 9.11, "RPBE": 7.42, "HSE06": 9.62}, "the_methods": "agree that it costs energy", "spread_eV": 2.52, "spread_%_of_r²SCAN's": 26.4, "moments_in_r²SCAN_μB": {"free Zn(OH₂)": 0, "the slab that is left": 2.0}}, "trials_in_r²SCAN": [{"kick_eV": 8.84, "outcome": "the Zn turned back", "after_fs": 304, "steps_calculated": 213, "highest_rise_of_the_group's_centre_Å": 4.23, "drift_of_the_total_energy_%_of_the_kick": 9.8}, {"kick_eV": 10.4, "outcome": "the Zn turned back", "after_fs": 298, "steps_calculated": 218, "highest_rise_of_the_group's_centre_Å": 4.85, "drift_of_the_total_energy_%_of_the_kick": 8.2}, {"kick_eV": 10.98, "kicked_atoms_that_tore_off_the_Zn": ["H₂O"], "others_that_flew_clear_and_were_taken_out": ["H₂O, with 0.06 eV along the normal"], "after_fs": 589, "steps_calculated": 446, "highest_rise_of_the_group's_centre_Å": 6.65, "binding_that_remains_eV": 0.02, "spare_eV": 0.17, "drift_of_the_total_energy_%_of_the_kick": 13.0}, {"kick_eV": 11.58, "outcome": "Zn(OH)₂(OH₂) leaves", "after_fs": 468, "steps_calculated": 354, "highest_rise_of_the_group's_centre_Å": 7.05, "binding_that_remains_eV": 0.01, "spare_eV": 0.02, "drift_of_the_total_energy_%_of_the_kick": 8.7}, {"kick_eV": 12.99, "outcome": "Zn(OH)₂(OH₂) leaves", "after_fs": 240, "steps_calculated": 190, "highest_rise_of_the_group's_centre_Å": 6.21, "binding_that_remains_eV": 0.1, "spare_eV": 1.28, "drift_of_the_total_energy_%_of_the_kick": 5.5}, {"kick_eV": 13.7, "outcome": "Zn(OH)₂(OH₂) leaves", "after_fs": 197, "steps_calculated": 161, "highest_rise_of_the_group's_centre_Å": 5.73, "binding_that_remains_eV": 0.23, "spare_eV": 1.53, "drift_of_the_total_energy_%_of_the_kick": 4.4}], "the_slowest_flight_that_left": {"about": "In r²SCAN, after the kick of 10.98 eV. The rise, the kinetic energy and the pull are along the normal, for the centre of mass of the kicked atoms with any ligands that hung on them, less any that have broken away. Their moment is that within the PAW spheres, which hold only part of it. Rows are left out where a bonded atom had swung too far from the leading one to be counted.", "columns": ["fs", "rise_Å", "kinetic_energy_eV", "the_cell's_potential_energy_eV", "pull_back_eV_per_Å", "moment_μB"], "rows": [[10.3, 0.51, 9.88, 0.95, 3.46, 0.0], [22.3, 1.06, 8.31, 1.79, 2.21, 0.0], [32.8, 1.51, 7.39, 2.79, 2.04, 0.0], [46.3, 2.04, 6.12, 3.81, 2.51, 0.0], [59.8, 2.52, 4.87, 4.29, 2.6, 0.0], [76.3, 3.04, 3.73, 4.95, 1.59, 0.0], [94.3, 3.53, 2.58, 5.69, 3.32, 0.0], [119.26, 4.01, 0.98, 6.57, 2.49, 0.0], [159.29, 4.5, 0.36, 6.43, 1.74, 0.0], [235.12, 5.01, 0.4, 7.09, -1.14, 0.0], [520.01, 6.0, 0.3, 7.92, -1.28, 0.0], [575.99, 6.51, 0.38, 7.72, -0.65, 0.0]], "hardest_pull_eV_per_Å": 3.61, "at_a_rise_of_Å": 3.67, "as_Zn(OH)₂_comes_clear": {"angle_from_the_normal_deg": 46, "kinetic_energy_of_its_sideways_motion_eV": 0.46, "kinetic_energy_of_the_slab_eV": 1.96, "largest_move_of_an_atom_of_the_slab_Å": 1.58}}, "tests_of_the_method": {"The frozen removal energy in r²SCAN on a shifted 2×2 mesh": {"eV": 9.59, "difference_eV": 0.02, "difference_%": 0.2}}, "structure": {"about": "In Å, with atoms counted from 0.", "cell": [[10.829, 0.0, 0.0], [0.318, 10.751, 0.0], [0.0, 0.0, 25.8]], "symbols": ["O", "O", "Zn", "Zn", "O", "In", "In", "O", "O", "O", "Zn", "O", "O", "In", "Ga", "Ga", "O", "O", "O", "O", "O", "Zn", "O", "In", "In", "O", "O", "O", "O", "In", "O", "In", "Zn", "O", "Ga", "Zn", "In", "O", "Zn", "O", "O", "H", "H", "O", "H", "H", "O", "H", "H", "In", "O", "O", "O", "O", "Ga", "O", "O", "Zn", "O", "O", "Ga", "O", "O", "O", "O", "Ga", "Ga", "In", "Zn", "O", "Zn", "In", "In", "Ga", "O", "O", "O", "O", "Ga", "O", "O", "Zn", "O", "Zn", "O", "O", "O", "O", "O", "Ga", "O", "Ga", "Ga", "O", "O", "O", "O", "H", "H", "H", "H", "Cl", "H", "H", "H", "H", "H"], "positions": [[8.868, 9.608, 3.05], [4.489, 2.702, 5.114], [3.717, 7.121, 3.902], [6.086, 3.032, 4.03], [6.423, 4.947, 3.963], [3.377, 4.463, 5.578], [2.622, 1.39, 5.402], [1.716, 3.176, 5.243], [3.888, 10.652, 4.162], [0.259, 7.92, 5.051], [0.766, 6.134, 4.088], [2.601, 5.678, 4.016], [10.501, 5.272, 5.447], [7.698, 0.346, 4.124], [4.83, 9.322, 5.173], [9.493, 8.29, 4.071], [5.386, 7.717, 4.442], [3.435, 8.628, 6.243], [8.09, 4.944, 6.619], [6.345, 10.305, 5.376], [8.415, 7.617, 5.45], [1.709, 9.127, 5.236], [9.246, 10.39, 5.787], [6.727, 6.307, 5.645], [10.23, 7.105, 6.838], [7.258, 2.042, 5.269], [2.184, 5.177, 7.183], [3.678, 0.929, 7.12], [9.913, 2.411, 6.734], [0.573, 3.853, 6.89], [4.987, 5.459, 6.582], [7.68, 9.351, 6.783], [4.381, 7.154, 7.381], [0.994, 0.127, 5.881], [10.218, 0.599, 6.681], [8.079, 2.971, 6.749], [5.629, 1.426, 6.6], [6.286, 7.765, 7.385], [2.419, 8.978, 7.968], [6.467, 2.804, 7.964], [10.09, 6.826, 2.95], [9.985, 6.903, 2.0], [9.552, 5.044, 5.396], [6.706, 1.677, 2.732], [6.159, 1.301, 2.038], [6.772, 5.285, 3.134], [2.513, 8.651, 3.381], [1.832, 8.44, 2.737], [3.297, 10.146, 3.561], [2.346, 5.432, 9.238], [0.552, 8.505, 7.815], [3.362, 7.395, 8.976], [10.419, 5.431, 8.205], [7.144, 5.671, 9.205], [10.296, 9.282, 9.115], [8.776, 8.262, 8.452], [6.615, 0.109, 8.014], [5.753, 4.592, 8.211], [2.396, 10.41, 9.175], [1.434, 2.344, 8.178], [2.824, 1.245, 8.738], [9.822, 0.314, 8.546], [4.245, 4.521, 9.455], [3.434, 1.872, 10.387], [8.802, 3.04, 9.451], [8.779, 4.885, 8.796], [7.115, 7.508, 9.043], [7.345, 1.402, 9.425], [4.263, 7.993, 10.642], [4.766, 6.456, 11.908], [9.45, 0.711, 12.096], [1.91, 2.569, 11.936], [10.704, 2.134, 9.496], [4.638, 3.244, 10.687], [7.099, 5.18, 12.494], [8.266, 8.182, 12.1], [0.434, 1.13, 11.255], [10.215, 6.521, 12.856], [7.842, 3.8, 11.48], [7.988, 0.073, 10.931], [1.055, 3.922, 10.45], [10.24, 8.451, 12.478], [8.904, 2.595, 12.465], [1.791, 10.139, 11.0], [3.742, 3.842, 12.272], [6.404, 2.767, 10.872], [6.159, 8.479, 10.239], [9.189, 5.162, 10.857], [11.046, 8.918, 10.739], [8.438, 6.378, 12.268], [0.478, 3.937, 12.975], [7.112, 9.479, 11.493], [0.155, 5.265, 11.586], [10.299, 10.144, 13.422], [5.76, 10.114, 12.525], [2.905, -1.604, 11.794], [1.426, 6.463, 10.857], [1.091, 7.39, 10.72], [5.963, 10.901, 13.043], [3.576, -1.079, 12.275], [9.689, 3.062, 12.828], [2.439, 1.237, 13.878], [5.662, 6.039, 12.055], [11.125, 10.396, 13.86], [4.152, 3.58, 13.11], [4.129, 5.751, 12.121], [0.57, 4.292, 13.869]], "held_atoms": [0, 1, 2, 3, 4, 5, 6, 7, 8, 9, 10, 11, 12, 13, 14, 15, 16, 17, 18, 19, 20, 21, 22, 23, 24, 25, 26, 27, 28, 29, 30, 31, 32, 33, 34, 35, 36, 37, 38, 39, 40, 41, 42, 43, 44, 45, 46, 47, 48], "kicked_atoms": [68, 69, 102, 105], "direction_of_the_kick": [0, 0, 1], "moves_of_over_0.2_Å_by_the_end_of_the_trial_at_10.98_eV": {"In 49": [0.22, 0.14, 0.03], "O 55": [-0.13, 0.09, 0.14], "O 59": [-0.12, -0.28, -0.19], "O 63": [0.09, 0.04, -0.2], "Ga 66": [-0.19, 0.08, 0.02], "Zn 68": [5.27, 0.66, 6.65], "O 69": [5.65, -1.6, 6.05], "In 71": [0.21, 0.03, -0.37], "Ga 73": [0.16, -0.02, -0.2], "O 75": [-0.07, 0.07, 0.22], "O 77": [0.04, 0.11, -0.23], "O 79": [-0.17, 0.16, 0.17], "O 80": [0.12, 0.07, -0.34], "O 84": [0.2, -0.18, -0.23], "O 86": [-0.04, 0.26, -0.06], "O 90": [0.29, -0.03, -0.33], "Ga 91": [0.22, -0.09, -0.19], "Ga 92": [0.08, 0.06, -0.2], "O 93": [-0.23, 0.08, 0.0], "O 94": [2.65, -0.68, 5.56], "O 95": [7.65, -1.16, 4.77], "O 96": [0.22, 0.05, 0.09], "H 97": [0.29, 0.05, 0.08], "H 98": [1.58, -1.72, 5.36], "H 99": [7.27, -2.59, 4.37], "H 100": [0.18, 0.08, -0.25], "Cl 101": [0.41, -1.02, -1.13], "H 102": [5.74, -1.16, 5.94], "H 103": [-1.16, -0.2, 0.52], "H 104": [0.03, 0.82, -0.5], "H 105": [6.14, -1.41, 6.64], "H 106": [0.21, -0.01, -0.33]}}, "run_times": ["r²SCAN relaxation in VASP (107 atoms): 1,637 s on 32 vCPUs (AMD EPYC).", "single point in VASP (r²SCAN), 8 runs (99 to 107 atoms): 109 to 1,097 s each on 32 vCPUs (AMD EPYC, Intel Xeon).", "single points of a free atom or molecule in VASP, in several spin states (r²SCAN), 5 runs (4 to 8 atoms): 94 to 120 s each on 16 vCPUs (AMD EPYC, Intel Xeon).", "a leg of a r²SCAN trajectory in VASP, 25 runs (107 atoms): 1,403 to 5,085 s each on 32 vCPUs (AMD EPYC, Intel Xeon).", "single points in VASP (r²SCAN, r²SCAN+rVV10, PBEsol, RPBE), 2 runs (103 to 107 atoms): 209 to 1,516 s each on 32 vCPUs (AMD EPYC).", "single points of a free atom or molecule in VASP, in several spin states (r²SCAN, r²SCAN+rVV10, PBEsol, RPBE) (4 atoms): 81 s on 16 vCPUs (AMD EPYC).", "r²SCAN single point in VASP, with Bader's charges by critic2 (107 atoms): 182 s on 32 vCPUs (AMD EPYC).", "single points in VASP (r²SCAN, HSE06), 2 runs (103 to 107 atoms): 616 to 2,264 s each on 32 vCPUs (AMD EPYC).", "single points of a free atom or molecule in VASP, in several spin states (r²SCAN, HSE06) (4 atoms): 84 s on 16 vCPUs (Intel Xeon)."]}